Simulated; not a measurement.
{"formula": "BaSb2As", "space_group": "C2/m", "property": "band gap", "method": {"name": "HSE06, without phonons or spin–orbit coupling, but for the values that name the coupling", "program": "dft", "known_error": "In our tests HSE06 closed several narrow gaps, of up to 0.3 eV, and an optical one of 0.75 eV. A zero can also be false where the real crystal has a lower symmetry."}, "values": {"band_gap_eV": 0.0, "band_gap_with_spin_orbit_eV": 0.0}, "structure": {"cell": {"a": 10.749, "b": 8.363, "c": 6.325, "beta": 113.32}, "sites": [["Ba", "4i", 0.1731, 0, 0.3394], ["Sb", "8j", 0.127, 0.23, 0.8014], ["As", "4i", 0.4934, 0, 0.7988]], "relaxed_in": "r²SCAN+rVV10", "starting_structure": "a calculated one from the Open Quantum Materials Database"}, "ground_state": {"method": "r²SCAN+rVV10", "program": "dft", "energy_above_hull_meV_per_atom": 47, "band_gap_eV": 0.0, "band_gap_with_spin_orbit_eV": 0.0, "magnetic_order": "none"}, "notes_on_the_results": {"notes": ["When HSE06 is made self-consistent with spin–orbit coupling, there is still no gap."]}, "run_times": {"this_property": ["HSE06 single point with band energies (8 atoms, 75 k-points, bands at 8 k-points): 23 s on 16 vCPUs (AMD EPYC).", "r²SCAN+SOC single point with band energies (8 atoms, 120 k-points, with a search for the band edges over many further k-points): 42 s on 16 vCPUs (AMD EPYC).", "HSE06+SOC single point with band energies (8 atoms, 75 k-points, bands at 3 k-points): 2.3 min on 32 vCPUs (AMD EPYC).", "r²SCAN single point (8 atoms, 36 k-points): 8 s on 4 vCPUs (AMD EPYC).", "r²SCAN single point (8 atoms, 360 k-points): 11 s on 16 vCPUs (AMD EPYC).", "r²SCAN single point with band energies (8 atoms, 175 k-points, bands at 242 k-points): 12 s on 16 vCPUs (AMD EPYC).", "r²SCAN single point with band energies, 2 runs (8 atoms, 175 k-points, bands at 25 k-points): 18 to 19 s each on 4 vCPUs (AMD EPYC).", "Together these used 99 vCPU-minutes."]}}